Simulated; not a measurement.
{"material": "PtIn₂", "family": "compounds of solder joints and wire bonds", "design": {"compound": "PtIn2", "pad": "Pt", "solder": "In"}, "formula": "PtIn2", "started_from": "a measured structure of the plain compound (source paper unknown; Crystallography Open Database 9009697)", "space_group_of_that_start": "Fm-3m", "method": "r²SCAN, at 0 K, with the cell and atoms relaxed and without spin–orbit coupling", "check_against_measurements": {"summary": "For plain compounds the change of volume passed its check against diffraction, where differences between two missed by 1.6 percentage points (root mean square, 106 crystals), or 2.1 for those of Fe and Co (19). Differences in the heat missed calorimetry's by 11 kJ for each mole of atoms on 44 crystals, and by 9 on 8 of Fe and Co. Young's modulus was compared with measurements on 15, one of them calculated in another structure, while Fe₃Al, tried later, gave no value. The energy above rivals is unchecked.", "properties": {"change of volume": {"bar": "met", "least_change_taken_as_resolved": "2.2 percentage points"}, "heat of reaction": {"bar": "missed, with an error in a change of 11 kJ for each mole of atoms, against a bar of 8 and 27 for predicting no change", "least_change_taken_as_resolved": "11.1 kJ/mol of atoms"}, "Young's modulus": {"bar": "missed, with an error in a ratio of a factor of 1.33, against a bar of 1.22 and 1.58 for predicting no change", "least_change_taken_as_resolved": "34%"}}}, "warnings": "The compound is in the lowest of the ordered structures that were tried, which isn't always the one that is known, and it may form only when hot or under pressure. Most measured compounds of Cu, Ni, Fe and Co give out more heat than is calculated, so a positive heat needn't mean that one doesn't form. The rivals are the elements and a list of binary compounds, calculated in the same way, with no solid solutions or ternary compounds. Phonons aren't tested.", "volume_change_on_forming_from_the_solid_elements_percent": -3.24, "heat_of_formation_kJ_per_mole_of_atoms": -58.66, "energy_above_its_rivals_kJ_per_mole_of_atoms": -4.84, "rivals_lowest_mixture_by_shares_of_the_atoms": {"Pt2In3": 0.333, "Pt3In7": 0.667}, "largest_move_of_an_atom_on_relaxing_angstrom": 0.0, "largest_strain_of_the_cells_shape_percent": 0.0, "passes_the_test_of_stability": true, "test_of_stability": "On relaxing, no atom moves by over 0.6 Å and the cell's shape strains by at most 12%. The crystal also lies at most 5 kJ for each mole of atoms above its rivals, or, if the compound without additives already lies above its own rivals, at most 5 kJ more than that.", "volume_cubic_angstrom_per_atom": 21.88, "density_g_per_cm3": 10.745, "structure_before_relaxing": {"cell_angstrom": [[0.0, 3.182, 3.182], [3.182, 0.0, 3.182], [3.182, 3.182, 0.0]], "symbols": ["Pt", "In", "In"], "fractional_positions": [[0.0, 0.0, -0.0], [0.25, 0.25, 0.25], [0.75, 0.75, 0.75]]}, "structure_after_relaxing": {"cell_angstrom": [[0.0, 3.2017, 3.2017], [3.2017, -0.0, 3.2017], [3.2017, 3.2017, -0.0]], "symbols": ["Pt", "In", "In"], "fractional_positions": [[0.0, 0.0, -0.0], [0.25, 0.25, 0.25], [0.75, 0.75, 0.75]]}, "hill_moduli_GPa": {"young": 85.1, "bulk": 107.8, "shear": 31.1}, "elastic_constants_in_the_relaxed_structures_axes_GPa": [[145.6, 88.8, 88.8, 0.0, 0.0, 0.0], [88.8, 145.6, 88.8, 0.0, 0.0, 0.0], [88.8, 88.8, 145.6, 0.0, -0.0, 0.0], [0.0, 0.0, 0.0, 33.1, 0.0, -0.0], [0.0, 0.0, -0.0, 0.0, 33.1, 0.0], [0.0, 0.0, 0.0, -0.0, 0.0, 33.1]], "elasticity": "Voigt order xx, yy, zz, yz, xz, xy, with engineering shears, from stresses under strains of about 1% with the atoms relaxed. The moduli are Hill's means for random grains.", "run_times": ["r²SCAN relaxation of the cell, 2 runs (3 atoms): 10 to 21 s each on 4 vCPUs (Intel Xeon).", "r²SCAN relaxation in a strained cell, 3 runs (3 atoms): 15 to 74 s each on 4 vCPUs (AMD EPYC).", "r²SCAN bands in the DFT code (3 atoms): 7 s on 16 vCPUs (AMD EPYC)."]}